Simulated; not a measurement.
{"material": "amorphous SiO₂/largely crystalline HfO₂ with an oxide layer of 75% Sr and 25% Ga", "family": "dipole layers between amorphous silica and largely crystalline hafnia", "design": {"dopant": "Sr", "codopant": "Ga", "share": 25}, "added_cations_1e14_per_cm2": {"Ga": 1.81, "Sr": 5.44}, "method": "Learned potentials made this structure. NEP89 quenched the two films, and PET-MAD relaxed them, and then, with every mass set to 25 u, melted the middle of the stack at 5000 K, held it at 3200 K for 4.5 ps, cooled it to 1400 K in 9 ps and then to 100 K, and relaxed it. r²SCAN at 500 eV (PAW, Γ point, dipole correction) then relaxed it for up to 12 steps, towards 0.12 eV/Å. Atoms tagged 0 stayed where the potentials put them, and those tagged 2 moved as one body. The undoped stacks' and crystalline oxides' values were calculated beforehand in the DFT code, with the same PAW files. A threshold shift is the vacuum step of a blank, which is the same stack with a layer of HfO₂, less this stack's.", "check_against_measurements": "This method missed its check: for six elements, differences between mean shifts were 0.32 V off, where 0.25 was allowed and predicting no change gives 0.44. That supports a large change's direction, and not its size. The other quantities are unchecked. No measured shift was compared for Ga. Measured with Sr alone, in other stacks: the most negative of five caps of unknown dose (Kirsch et al., Applied Physics Letters, 2008), whose shifts were 0.25 to 0.6 V in size (Sivasubramani et al., VLSI Symposium 2007).", "limits": "There is no silicon channel, gate metal or fixed charge, and the layer was put at the interface by hand. The potentials have no explicit long-range electrostatics. PET-MAD's energies favour large dipoles more than r²SCAN's do, so it probably exaggerates differences between layers. The slab's free faces can set its gap. The melt's height is fixed by an assumed volume for each oxide, which the added thickness mostly repeats.", "note": "This is one small glass. Its step scatters from glass to glass by 0.6 to 1.2 V, depending on the layer, so only the mean of many is a prediction. A state's shares are as the DFT code divides it among the atoms, and another division would give other shares.", "zero_of_the_shifts": "The blank only adds HfO₂ to HfO₂, which should shift nothing, yet its vacuum step lies 0.26 ± 0.05 V from that of the stack with no layer, for an unknown cause. So the zero of these shifts is unsure by about that much, and those from the blank were mostly more negative than the measured ones.", "threshold_shift_of_all_cells_V": {"mean": -0.777, "standard_error": 0.074, "cells": 128, "mean_from_the_stack_with_no_layer": -0.512}, "r2SCAN": {"vacuum_step_hafnia_less_silica_eV": -0.488, "slab_gap_eV": 4.251, "highest_filled_state_shares": {"Si": 0.0, "O": 0.94, "Hf": 0.05, "Ga": 0.0, "Sr": 0.01}, "lowest_empty_state_shares": {"Si": 0.08, "O": 0.56, "Hf": 0.26, "Ga": 0.03, "Sr": 0.07}, "threshold_shift_V": -0.779, "largest_force_left_eV_per_angstrom": 0.06, "dopants": {"Ga": {"effective_coordination_number": 3.98, "oxygen_bond_angstrom": 1.834, "share_of_its_oxygens_on_Si": 0.5, "share_of_its_oxygens_on_Hf": 0.5}, "Sr": {"effective_coordination_number": 5.43, "oxygen_bond_angstrom": 2.526, "share_of_its_oxygens_on_Si": 0.42, "share_of_its_oxygens_on_Hf": 0.62}}, "Si_O_Si_bridges": 44, "oxygens_on_one_Si": 8, "O_O_bonds": 0}, "structure_from_the_learned_potentials": {"cell_angstrom": [10.5, 10.5, 29.0], "elements": "Si O Si O O O O O O Si O O Si O O O Si O O O Si O O O Si O O O O O Si O Si Si Si Si Si Si O O O O O Si Si O O O Si O O Si O Si Si O O Si O Si O O O O Si O O O O O Si O O O O Hf O O O O Hf O O Hf O Hf Hf O O O O O Hf O Hf O Hf O Hf Hf Hf O Hf O Hf O Hf O Hf O O Hf O O Hf O Hf O O O O O O Hf Hf Hf Hf O O O O Hf O O O O O O O O O Hf O O Ga Sr Sr O O Sr O O O O O Sr Sr O Ga O Sr", "tags": "11010110011110111000000011111010111100011100100100101001100110111001000112222112122212121111211211121212221122211211221112111221122222221111221211111111111111111", "positions_angstrom": [[9.806, 4.27, 12.885], [9.405, 3.128, 13.902], [9.562, 9.841, 6.546], [0.268, 7.145, 11.801], [8.583, 8.67, 5.937], [8.518, 4.734, 11.958], [1.669, 1.696, 12.187], [3.155, 3.699, 8.101], [9.185, 4.072, 5.841], [4.625, 4.356, 10.823], [2.527, 0.054, 10.395], [0.374, 9.794, 11.58], [7.818, 8.076, 9.739], [2.905, 9.26, 7.833], [4.336, 8.856, 10.114], [5.429, 3.443, 9.73], [2.853, 9.225, 9.48], [1.441, 1.63, 7.536], [7.373, 2.01, 6.02], [2.531, 6.176, 7.55], [7.741, 3.559, 6.472], [5.068, 5.57, 7.83], [2.299, 7.861, 5.61], [6.284, 1.317, 8.292], [1.776, 0.08, 11.866], [1.411, 2.894, 9.84], [9.413, 8.366, 9.866], [5.742, 5.14, 11.718], [7.454, 9.278, 14.627], [8.574, 0.166, 7.562], [6.518, 10.083, 13.63], [7.752, 3.458, 8.127], [5.484, 9.596, 11.01], [6.741, 2.64, 9.154], [7.264, 5.792, 11.874], [6.581, 1.647, 11.771], [7.122, 0.737, 7.035], [2.515, 6.272, 5.933], [0.587, 4.054, 7.556], [2.478, 10.034, 13.211], [5.872, 2.688, 12.729], [3.718, 5.446, 9.984], [2.121, 0.061, 5.632], [1.067, 1.28, 5.967], [0.314, 7.074, 13.432], [4.037, 5.784, 5.456], [10.129, 0.573, 5.633], [1.624, 8.216, 9.855], [3.575, 5.255, 8.385], [0.416, 9.106, 7.057], [7.181, 6.445, 13.352], [7.108, 8.424, 6.636], [10.307, 5.541, 13.851], [5.492, 5.781, 6.27], [1.964, 9.177, 6.507], [6.94, 9.25, 10.408], [5.375, 0.718, 11.084], [1.657, 3.068, 8.272], [7.347, 8.009, 8.196], [1.794, 3.107, 11.374], [7.487, 6.72, 10.573], [6.373, 9.893, 6.477], [5.551, 9.213, 12.629], [3.373, 3.574, 11.629], [0.27, 8.375, 10.755], [0.985, 2.749, 5.258], [1.237, 5.369, 5.385], [7.496, 2.191, 10.528], [6.233, 7.219, 6.004], [6.572, 4.59, 5.944], [0.334, 4.105, 5.955], [9.694, 8.033, 14.031], [5.814, 0.589, 14.7], [2.277, 8.129, 21.921], [0.514, 3.195, 23.736], [4.026, 7.015, 22.208], [5.771, 5.608, 21.722], [0.963, 3.815, 16.826], [4.208, 9.417, 19.628], [7.53, 0.388, 23.673], [5.763, 0.119, 19.618], [4.022, 3.199, 23.735], [0.52, 0.386, 23.679], [4.019, 1.764, 22.21], [7.677, 2.916, 16.138], [0.526, 7.012, 22.215], [9.488, 5.505, 19.629], [7.518, 3.198, 23.732], [6.225, 3.859, 18.62], [3.665, 7.814, 16.064], [0.447, 9.529, 19.648], [9.011, 3.898, 18.492], [9.268, 4.348, 23.31], [2.357, 9.214, 18.144], [5.533, 5.392, 19.604], [2.264, 0.352, 21.725], [9.176, 0.005, 19.528], [0.422, 1.497, 20.136], [7.538, 2.531, 18.07], [2.268, 4.347, 23.31], [3.991, 7.978, 18.131], [5.77, 2.88, 21.915], [2.43, 9.042, 15.163], [4.018, 5.639, 23.676], [0.516, 1.762, 22.208], [4.032, 8.447, 23.736], [0.516, 8.246, 18.048], [3.942, 6.828, 20.073], [5.771, 4.349, 23.304], [7.525, 8.448, 23.734], [5.776, 8.132, 21.913], [7.529, 7.762, 18.043], [0.527, 6.837, 20.107], [9.269, 5.608, 21.729], [2.242, 5.575, 19.646], [3.53, 0.16, 15.855], [9.279, 9.6, 23.305], [9.279, 8.13, 21.921], [4.062, 1.413, 20.072], [0.714, 4.258, 19.679], [7.533, 1.482, 19.983], [0.53, 8.445, 23.742], [7.587, 6.464, 19.849], [2.319, 0.178, 19.581], [0.422, 2.684, 18.378], [7.521, 1.764, 22.204], [5.778, 9.597, 23.305], [9.571, 6.615, 17.98], [5.798, 9.055, 17.459], [5.773, 0.355, 21.722], [7.517, 5.64, 23.682], [7.526, 7.015, 22.209], [4.022, 0.388, 23.678], [2.267, 2.876, 21.924], [9.274, 0.355, 21.718], [2.262, 5.604, 21.726], [5.64, 6.654, 18.109], [5.908, 1.135, 17.741], [3.772, 4.395, 19.284], [9.097, 9.111, 17.905], [0.52, 5.637, 23.686], [2.277, 9.597, 23.31], [7.382, 9.355, 19.668], [9.268, 2.882, 21.916], [5.281, 10.445, 16.373], [8.911, 1.083, 15.073], [3.992, 2.737, 17.616], [2.032, 1.51, 18.142], [0.775, 8.934, 16.166], [6.272, 4.201, 14.577], [1.775, 7.29, 14.065], [7.456, 0.585, 12.706], [0.666, 4.059, 11.999], [7.684, 6.833, 16.189], [2.182, 6.65, 17.953], [2.531, 5.492, 15.694], [3.768, 1.835, 13.894], [4.111, 3.736, 15.337], [8.034, 7.564, 14.576], [9.347, 1.331, 17.902], [9.372, 4.826, 16.148]]}, "structure_after_r2SCAN": {"cell_angstrom": [10.5, 10.5, 29.0], "elements": "Si O Si O O O O O O Si O O Si O O O Si O O O Si O O O Si O O O O O Si O Si Si Si Si Si Si O O O O O Si Si O O O Si O O Si O Si Si O O Si O Si O O O O Si O O O O O Si O O O O Hf O O O O Hf O O Hf O Hf Hf O O O O O Hf O Hf O Hf O Hf Hf Hf O Hf O Hf O Hf O Hf O O Hf O O Hf O Hf O O O O O O Hf Hf Hf Hf O O O O Hf O O O O O O O O O Hf O O Ga Sr Sr O O Sr O O O O O Sr Sr O Ga O Sr", "tags": "11010110011110111000000011111010111100011100100100101001100110111001000112222112122212121111211211121212221122211211221112111221122222221111221211111111111111111", "positions_angstrom": [[9.748, 4.254, 12.8], [9.377, 3.084, 13.786], [9.562, 9.841, 6.546], [0.206, 7.069, 11.651], [8.583, 8.67, 5.937], [8.487, 4.721, 11.847], [1.565, 1.674, 12.11], [3.155, 3.699, 8.101], [9.185, 4.072, 5.841], [4.593, 4.314, 10.792], [2.521, 0.033, 10.367], [0.324, 9.754, 11.472], [7.831, 8.091, 9.721], [2.905, 9.26, 7.833], [4.364, 8.844, 10.046], [5.39, 3.422, 9.677], [2.868, 9.206, 9.468], [1.441, 1.63, 7.536], [7.373, 2.01, 6.02], [2.531, 6.176, 7.55], [7.741, 3.559, 6.472], [5.068, 5.57, 7.83], [2.299, 7.861, 5.61], [6.284, 1.317, 8.292], [1.701, 0.058, 11.796], [1.349, 2.89, 9.814], [9.428, 8.351, 9.742], [5.71, 5.128, 11.64], [7.34, 9.308, 14.627], [8.574, 0.166, 7.562], [6.415, 10.049, 13.57], [7.752, 3.458, 8.127], [5.507, 9.582, 10.946], [6.729, 2.642, 9.15], [7.228, 5.771, 11.804], [6.508, 1.662, 11.768], [7.122, 0.737, 7.035], [2.515, 6.272, 5.933], [0.587, 4.054, 7.556], [2.36, 10.026, 13.158], [5.763, 2.728, 12.665], [3.693, 5.436, 9.978], [2.121, 0.061, 5.632], [1.067, 1.28, 5.967], [0.142, 7.079, 13.28], [4.037, 5.784, 5.456], [10.129, 0.573, 5.633], [1.652, 8.18, 9.816], [3.575, 5.255, 8.385], [0.416, 9.106, 7.057], [7.098, 6.398, 13.278], [7.108, 8.424, 6.636], [10.181, 5.55, 13.769], [5.492, 5.781, 6.27], [1.964, 9.177, 6.507], [6.984, 9.309, 10.352], [5.334, 0.698, 11.07], [1.657, 3.068, 8.272], [7.347, 8.009, 8.196], [1.736, 3.1, 11.342], [7.468, 6.748, 10.543], [6.373, 9.893, 6.477], [5.573, 9.105, 12.525], [3.324, 3.53, 11.567], [0.262, 8.332, 10.655], [0.985, 2.749, 5.258], [1.237, 5.369, 5.385], [7.453, 2.193, 10.536], [6.233, 7.219, 6.004], [6.572, 4.59, 5.944], [0.334, 4.105, 5.955], [9.459, 8.045, 13.721], [5.515, 0.469, 14.534], [1.925, 8.017, 21.665], [0.162, 3.084, 23.48], [3.674, 6.904, 21.951], [5.419, 5.497, 21.466], [0.641, 3.748, 16.635], [3.853, 9.326, 19.431], [7.178, 0.277, 23.416], [5.435, 0.012, 19.371], [3.67, 3.088, 23.478], [0.168, 0.275, 23.422], [3.667, 1.653, 21.953], [7.396, 2.872, 15.895], [0.174, 6.901, 21.958], [9.151, 5.418, 19.389], [7.165, 3.087, 23.476], [5.894, 3.794, 18.335], [3.425, 7.788, 15.88], [0.132, 9.444, 19.398], [8.672, 3.811, 18.275], [8.916, 4.236, 23.053], [2.042, 9.152, 17.85], [5.184, 5.292, 19.343], [1.912, 0.24, 21.468], [8.85, -0.074, 19.292], [0.047, 1.399, 19.885], [7.203, 2.451, 17.811], [1.915, 4.236, 23.053], [3.661, 7.894, 17.95], [5.417, 2.768, 21.658], [2.166, 9.058, 15.098], [3.666, 5.528, 23.419], [0.163, 1.65, 21.951], [3.68, 8.336, 23.48], [0.179, 8.17, 17.814], [3.588, 6.73, 19.819], [5.418, 4.238, 23.047], [7.173, 8.336, 23.478], [5.424, 8.02, 21.656], [7.197, 7.687, 17.866], [0.191, 6.751, 19.855], [8.916, 5.496, 21.472], [1.89, 5.485, 19.391], [3.24, 0.206, 15.762], [8.926, 9.489, 23.049], [8.927, 8.018, 21.664], [3.723, 1.324, 19.801], [0.371, 4.17, 19.467], [7.197, 1.386, 19.727], [0.178, 8.333, 23.485], [7.244, 6.372, 19.606], [1.992, 0.086, 19.327], [0.074, 2.609, 18.167], [7.169, 1.652, 21.947], [5.426, 9.486, 23.048], [9.259, 6.528, 17.747], [5.481, 9.015, 17.34], [5.421, 0.244, 21.466], [7.164, 5.529, 23.425], [7.173, 6.903, 21.952], [3.67, 0.277, 23.421], [1.915, 2.764, 21.668], [8.922, 0.243, 21.461], [1.91, 5.492, 21.47], [5.307, 6.572, 17.866], [5.601, 1.075, 17.518], [3.421, 4.328, 18.977], [8.76, 9.029, 17.693], [0.168, 5.525, 23.43], [1.925, 9.486, 23.053], [7.059, 9.252, 19.472], [8.916, 2.771, 21.659], [4.984, 10.364, 16.2], [8.851, 1.047, 14.985], [3.637, 2.616, 17.376], [1.663, 1.421, 17.907], [0.405, 8.919, 15.942], [5.951, 4.363, 14.538], [1.572, 7.352, 13.937], [7.364, 0.606, 12.719], [0.651, 4.088, 11.969], [7.375, 6.776, 16.001], [1.827, 6.592, 17.705], [2.198, 5.44, 15.488], [3.63, 1.812, 13.755], [3.814, 3.729, 15.166], [7.885, 7.58, 14.473], [9.018, 1.251, 17.642], [9.067, 4.747, 15.946]]}, "run_times": ["melt and quench of 2 cells with the learned potential PET-MAD, 64 runs (161 atoms): 2,079 to 7,228 s each on 4 vCPUs (AMD EPYC, Intel Xeon).", "r²SCAN relaxation, 128 runs (161 atoms): 100 to 903 s each on 16 vCPUs (AMD EPYC, Intel Xeon).", "HSE06 single point, 4 runs (161 atoms): 386 to 603 s each on 16 vCPUs (AMD EPYC)."]}